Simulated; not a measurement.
{"formula": "CaCN2", "space_group": "R-3m", "property": "point defect", "of": {"defect": "interstitial Cu"}, "method": {"name": "r²SCAN supercell at one k-point, searched from several starting structures in PBEsol, relaxed in VASP, given its energies by single points in our DFT code, corrected for its size, and set against HSE06's band edges", "program": "VASP 6.6.1 for the supercells' structures, with our DFT code for their energies, our DFT code for the band edges and the permittivity, and pydefect 0.10.1 for the correction", "known_error": "This sort of defect wasn't checked systematically, but donors' levels deeper than 0.1 eV were 0.4 eV from measured ones on average, and anion vacancies' 0.6 eV; formation energies were 0.5 eV off for Schottky and Frenkel pairs, nearly all in halides, and a like calculation of neutral oxygen vacancies was 0.8 eV off. All those tests but the oxygen vacancies' had VASP's energies for the supercells, and not our DFT code's. The cells weren't relaxed again in our DFT code, which would usually change the energies only slightly. A capture's relaxation and emission peak are more sensitive to that."}, "notes": ["Charges from +3 to −3 were calculated, in a supercell of 64 atoms whose images lie 9.8 Å apart. There, at one mean-value k-point, away from Γ, VASP relaxed 18 defect structures with PBEsol, and then, with r²SCAN, the best at each charge that the defect held. A relaxation stops, often at its first step in the second functional, once it is predicted to gain under 4 meV more in the first or 8 meV in the second, and that gain is counted. One that runs out of steps may have up to 50 meV left. The size correction (after Kumagai and Oba) uses a static permittivity of 6.1 to 10.3 by axis.", "Where Cu has a partly filled d or f shell, its levels are less sure, since r²SCAN misplaces such a shell.", "The remaining notes are on the crystal's structure and ground state.", "The gap in r²SCAN is typically 20 to 30% too narrow, by our tests."], "caution": "Some of these results are doubtful; see the notes after them.", "structure": {"cell": {"a": 3.683, "c": 14.795}, "sites": [["Ca", "3a", 0, 0, 0], ["C", "3b", 0, 0, 0.5], ["N", "6c", 0, 0, 0.417]], "relaxed_in": "r²SCAN", "starting_structure": "a measured one from the Crystallography Open Database"}, "values": {"host_band_gap_eV": 4.82, "stable_charges": [1, -1], "further_charges_may_be_stable": true, "transition_levels": [{"charges": "+1/-1", "above_valence_band_eV": 3.34, "below_conduction_band_eV": 1.48}], "formation_energy_with_fermi_level_at_valence_band_top_eV": {"+2": 0.52, "+1": 0.5, "0": 3.88, "-1": 7.18, "-2": 12.27, "-3": 17.13}, "formation_energy_with_fermi_level_in_mid_gap_eV": 2.91, "growth_for_these_energies": {"favours_the_defect": "most", "chemical_potentials_from_elements_at_0_K_eV": {"Cu": 0.0}, "in_equilibrium_with": ["elemental Cu"]}, "capture_of_a_carrier": {"charge_before": -1, "captures": "hole", "zero_phonon_line_eV": 3.3, "relaxation_energy_eV": 1.01, "mean_phonon_energy_meV": 90, "huang_rhys_factor": 11.3, "classical_barrier_to_nonradiative_capture_eV": 1.29, "emission_peak_if_radiative_eV": 2.28, "emission_width_at_300_K_eV": 0.73}}, "ground_state": {"method": "r²SCAN", "program": "our DFT code", "energy_above_hull_meV_per_atom": 0, "magnetic_order": "none"}, "notes_on_the_results": {"notes": ["Aligned by the mean electrostatic potential, HSE06's valence-band top lies 0.49 eV below r²SCAN's, and its conduction-band bottom 0.34 eV above r²SCAN's, whose gap is 3.99 eV with the supercell's settings. Unless it is said below, a deep level stays put while those edges move, so its depth changes by that edge's shift.", "The formation energies and levels are from single points in our DFT code with r²SCAN, at the same k-point, on the structures that VASP relaxed: the perfect cell's and the defect's at charges of +2, +1, 0, −1, −2 and −3. The elements' energies are our DFT code's too, as the chemical potentials are. The structures, the spins, the orbitals that decide which states count and the relaxation that follows a capture are VASP's. So are r²SCAN's own gap and band edges above, and the energy by which the perfect crystal traps a carrier, which therefore compares only roughly with the energies here. Any other structure's energy is VASP's, plus the two codes' difference at the nearest of those charges.", "The level (+1/−1) takes more than one electron at once, but there the charge 0 lies 0.04 eV higher, so near that a negative U isn't shown.", "At a charge of +1, it has 3 N at 2.02 Å and 3 C at 2.37 Å. At a charge of −1, it has 3 C at 2.00 Å, 3 N at 2.12 Å and 4 Ca at 2.84 to 2.91 Å.", "At a charge of −3 it or the atoms near it can rearrange, but the best such structure that was found misses being stable by 0.31 eV where it comes nearest: it has 3 C at 1.93 to 2.15 Å, 1 N at 2.23 Å and 3 Ca at 2.63 to 2.82 Å.", "At a charge of −1 the defect can capture a hole from the valence-band top, which frees 3.30 eV. The atoms then move, by 1.6 amu^½ Å in mass-weighted distance, and give 1.01 eV to phonons, so the emission peaks at 2.28 eV. Of that relaxation, 0.35 eV is the correction for the cell's size, mostly for the ions' polarisation beyond it. The motion and its forces are only those within the cell. By the forces that set off that motion, the phonons' mean energy is 90 meV, and so the Huang–Rhys factor is 11. That makes the band 0.71 eV wide at half its height in the cold, and 0.73 eV at 300 K. The two states' parabolas cross 1.3 eV up, which is the classical barrier to capture without light. Any error in HSE06's gap passes into these energies. This capture is at the level (0/−1), 3.30 eV above the valence-band top and 1.52 eV below the conduction-band bottom. That isn't among the levels above, since the state at a charge of 0 misses being stable by 0.04 eV where it comes nearest. In that state, with one unpaired electron and 57% of the atoms' spin on one Cu and three N, it has 3 C at 2.14 Å, 3 N at 2.13 Å and 4 Ca at 2.94 Å. Stiff modes rule the phonons' mean energy, so the Huang–Rhys factor is a lower bound. The hole is taken from its band's edge, though by this method it first traps itself in this crystal, by 0.17 eV, which would lower the zero-phonon line by as much. In our tests in GaN, this method's emission peaks were 0.15 to 0.9 eV too low.", "The size correction reaches 1.8 eV, so the energy at a charge of −3 is less sure. Each charge's spin was chosen in PBEsol, at a k-point that splits degenerate levels, so a higher one may be the true one. Only its likeliest places were calculated, so a lower one may have been missed. Only the nearest neighbours are listed, so longer bonds may be left out. HSE06 often makes so wide a gap too narrow, by a few tenths of an eV or, in the widest, by over 2 eV, so levels may lie further from one edge or both than is given, and one just inside the true gap may be missed. The edges' error also passes into the formation energies of charged states, and of those with a shallow or localised carrier."]}, "run_times": {"this_property": ["Our DFT code, r²SCAN single point, 8 runs: from 3 s (4 atoms, 196 k-points) to 47 s (65 atoms, 1 k-point, spin-polarised, charged cell) on 4 vCPUs, summing to 3.9 min.", "Our DFT code, HSE06 single point with band energies (4 atoms, 108 k-points, bands at 3 k-points): 8 s on 16 vCPUs (AMD EPYC).", "Our DFT code, r²SCAN single point with band energies (4 atoms, 320 k-points, bands at 4 k-points): 5 s on 4 vCPUs (AMD EPYC).", "Our DFT code, r²SCAN DFPT Γ-point phonons, permittivity and Born charges with their ground state (4 atoms, 196 k-points, further k-points of its own for the field's response): 13 s on 4 vCPUs (AMD EPYC).", "pydefect, finite-size charge corrections, 23 runs: 2 to 4 s each on 4 vCPUs, summing to 65 s.", "Its runs, timed or not, include those on the perfect crystal, and any on an element, but not those behind its hull of competing phases."]}}